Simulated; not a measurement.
{"formula": "Tl4La3PuS8", "space_group": "R-3m", "property": "effective masses", "method": {"name": "r²SCAN+rVV10 without spin–orbit coupling or phonons, as the bare bands' conductivity masses, averaged over each edge's carriers at 300 K", "program": "The DFT code and BoltzTraP2 26.3.1"}, "notes": ["A carrier's mass is the harmonic mean over directions.", "The distance to the next band is the least at one k-point, among the states within 0.1 eV of the edge.", "The masses are averaged over magnetic domains.", "The moments are held in their order, which a real crystal may have lost at 300 K. Another order, even of nearly the same energy, can halve or double a heavy mass.", "Values are capped at 50 mₑ. A heavier mass is only rough, and the interpolation's noise can make it far too light.", "The calculated cell is nearly 8 copies of a smaller one. That folds the bands, so the next band can be the same one, brought from another wavevector.", "In reality an actinide's 5f bands are much changed by spin–orbit coupling and by correlation, which are left out, so the figures for any edge that is made of them are only a rough guide.", "The remaining notes are on the crystal's structure and ground state.", "A partly filled 5f shell has several states in r²SCAN, and a calculation can end in one that is up to 0.1 eV per atom above the lowest, with another gap and another ranking of the magnetic orders.", "r²SCAN puts the filled 5f levels of plutonium too high and the empty ones too low, so the real gap may be much wider than r²SCAN's.", "With spin–orbit coupling a gap in r²SCAN+rVV10 is usually too narrow, so it needn't be nearer the real one than the gap without.", "r²SCAN+rVV10 can choose the wrong magnetic order, or give one to a crystal that really has none."], "caution": "Some of these results are doubtful; see the notes after them.", "structure": {"cell": {"a": 8.438, "c": 22.083}, "sites": [["Tl", "3a", 0, 0, 0], ["Tl", "9e", 0.5, 0, 0], ["La", "9d", 0.5, 0, 0.5], ["Pu", "3b", 0, 0, 0.5], ["S", "6c", 0, 0, 0.2365], ["S", "18h", 0.163, 0.837, 0.5686]], "relaxed_in": "r²SCAN+rVV10", "starting_structure": "a calculated one from the Alexandria database"}, "values": {"electron_mass_mₑ": 13, "electron_masses_by_direction_mₑ": {"in the ab plane": 8.9, "along c": "over 50"}, "electron_density_of_states_mass_mₑ": 10, "effective_density_of_conduction_states_at_300_K_per_cm3": 8e+20, "distance_to_the_next_conduction_band_of_its_spin_eV": 0.05, "hole_mass_mₑ": "over 50", "hole_masses_by_direction_mₑ": {"in the ab plane": "over 50", "along c": "over 50"}, "hole_density_of_states_mass_mₑ": 13, "effective_density_of_valence_states_at_300_K_per_cm3": 1.1e+21, "distance_to_the_next_valence_band_of_its_spin_eV": 0.11}, "ground_state": {"method": "r²SCAN+rVV10", "program": "dft", "energy_above_hull_meV_per_atom": 10, "magnetic_order": "antiferromagnetic"}, "notes_on_the_results": {"notes": ["Electrons: 8.90 mₑ in the ab plane and 810 along c, with a harmonic mean of 13.3. Their density-of-states mass, with all bands and valleys, is 10.0 mₑ. At the edge's own wavevector, the next band of its spin lies 0.12 eV higher. Among the states within 0.1 eV of the edge, that vertical distance falls to about 0.05 eV.", "Holes: 180 mₑ in the ab plane and 170 along c, with a harmonic mean of 180. Their density-of-states mass, with all bands and valleys, is 12.5 mₑ. At the edge's own wavevector, the next band of its spin lies 0.15 eV lower. Among the states within 0.1 eV of the edge, that vertical distance falls to about 0.11 eV.", "The gap of these bands, 0.94 eV, is well under HSE06's, 2.52, so their edges may be other states than the real ones, or have other shapes.", "The remaining notes are on the crystal's structure and ground state.", "The ground state's moments on plutonium are the spins alone, without the orbital moments that spin–orbit coupling brings. The real moments on plutonium, and their order, may be quite different, or they may vanish.", "The ground state's band edges weren't searched for again with spin–orbit coupling, so its gap with that may be too wide."], "on_the_method": {"known_error": "We have no test on magnets or on bands as narrow as its electrons' and holes', whose masses depend strongly on the functional, and whose real carriers often hop as small polarons."}}, "run_times": {"this_property": ["r²SCAN+rVV10 single point with band energies, 5 runs (32 atoms, 64 k-points, spin-polarised): from 3.0 min (bands at 161 k-points) to 6.5 min (bands at 1 k-point) on 16 vCPUs, summing to 25 min.", "BoltzTraP2, band interpolation and Boltzmann transport (32 atoms, 10 bands, 142 irreducible k-points): 5 s on 4 vCPUs (Intel Xeon).", "Together these used 6.6 vCPU-hours."]}}